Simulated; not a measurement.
{"formula": "AgNbS3", "space_group": "P-1", "property": "orbital make-up of the electronic states", "method": {"name": "r²SCAN+rVV10, with Löwdin's projections of the states", "program": "our DFT code", "known_error": "In our tests on 61 crystals, our DFT code and VASP agreed within 0.05 eV on a centre and 1 point on a share nine times in ten, but another choice of orbitals often changes a share by 10 to 60% of itself, and typically moves a centre by 0.1 eV, or by 0.3 for an early metal's d and 0.7 for a metal's p."}, "notes": ["Our DFT code projects the states on free atoms' orbitals, made orthogonal by Löwdin's method, and our own script averages over energy, so counts and shares are approximate.", "A shell's centre is the mean energy of the middle 80% of its filled states, over all its element's atoms, and its marks are the means around their 10% and 90% points. Its count includes its share of the bonds, so a formally empty shell has one too.", "Energies are from the valence-band top, and states are counted down to −12 eV, or −17 for Nb 4d and S 3p. A shell may have gaps between its marks, so its centre is a mean and needn't be a level. Weight in a distant band can pull a mark far out, and the centre too.", "The shares of the highest filled and the lowest empty state are means over any states that are degenerate with them. Those within 0.3 eV can differ, since a flatter band nearby can outweigh that state.", "The rest of the states lies in shells that aren't named, such as most elements' outer s, or in no orbital, as between the atoms. Most metals' empty p shells aren't projected on, so their neighbours' counts and shares take in part of that weight.", "The remaining notes are on the crystal's structure and ground state.", "r²SCAN+rVV10 puts Cu's and Ag's filled d levels too high, so such a compound's gap is typically 0.6 to 1.1 eV too narrow, and can close."], "values": {"filled_shells": {"Ag 4d": {"electrons_per_atom": 9.8, "centre_eV": -3.94, "lower_mark_eV": -5.2, "upper_mark_eV": -2.3}, "Nb 4d": {"electrons_per_atom": 3.9, "centre_eV": null, "lower_mark_eV": null, "upper_mark_eV": -1.4}, "S 3p": {"electrons_per_atom": 4.5, "centre_eV": -3.28, "lower_mark_eV": -5.7, "upper_mark_eV": -0.9}}, "shares_within_0.3_eV_of_the_valence_band_top_percent": {"S 3p": 87, "Ag 4d": 5, "Nb 4d": 4, "the rest": 4}, "shares_within_0.3_eV_of_the_conduction_band_bottom_percent": {"Nb 4d": 58, "S 3p": 27, "Ag 4d": 2, "the rest": 13}, "shares_of_the_highest_filled_state_percent": {"S 3p": 93, "Ag 4d": 3, "Nb 4d": 2, "the rest": 2}, "shares_of_the_lowest_empty_state_percent": {"Nb 4d": 50, "S 3p": 35, "Ag 4d": 2, "the rest": 13}}, "structure": {"cell": {"a": 3.3, "b": 7.033, "c": 8.332, "alpha": 89, "beta": 90, "gamma": 79.52}, "sites": [["Ag", "2i", -0.0307, 0.4498, 0.1946], ["Nb", "2i", 0.208, 0.105, 0.7836], ["S", "2i", 0.1996, 0.121, 0.3276], ["S", "2i", 0.3196, 0.8167, 0.995], ["S", "2i", 0.3742, 0.6738, 0.3459]], "relaxed_in": "r²SCAN+rVV10", "starting_structure": "a calculated one from the Alexandria database"}, "ground_state": {"method": "r²SCAN+rVV10", "program": "our DFT code", "energy_above_hull_meV_per_atom": 63, "magnetic_order": "none"}, "notes_on_the_results": {"notes": ["Part of Nb 4d lies far down, among the s bands, which pull its lower mark down to −10.2 eV, and can pull its centre too, which comes out at −3.89 eV, so neither is given as a value.", "The remaining notes are on the crystal's structure and ground state.", "The crystal lies 63 meV per atom above another structure of this formula, one built by analogy with a form of AgTaS₃, in space group Cmcm."]}, "run_times": {"this_property": ["Our DFT code, r²SCAN+rVV10 single point with density of states (10 atoms, 180 k-points, 952-point k-mesh for the density of states): 35 s on 16 vCPUs (AMD EPYC)."]}}